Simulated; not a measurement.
{"series": "decomposition of an adsorbed fragment, as the reaction changes (crystal: diamond; face: (001)-2×1; cover of the other sites: H; site: the two atoms of one dimer; other atom's group: nothing)", "what_changes": "the reaction", "about": "These values are gathered from the members' own records, and the series may have further members that aren't given here. A pair of members is compared in the methods that have both. The methods disagree on it if two put it in opposite orders, each by more than any stated margin, and it's otherwise too close to tell if one is within that margin. Signs are counted likewise. A percentage is null where the mean size is within the margin. Agreement between methods doesn't show that they're right.", "quantities": [{"quantity": "the barrier from the lowest earlier minimum on the surface to the saddle, in eV", "methods_and_checks": ["Plane-wave PAW DFT on slabs in the DFT code, with no zero-point terms. A learned potential proposed the structures, r²SCAN+rVV10 converged them, and any other method is a single point on those. This sort of step missed our check against measurements. Against a barrier that we estimated from the measured lifetime of SiH₃ on Si(001) and an assumed prefactor, with zero-point terms added and the lowest of our mechanisms, r²SCAN+rVV10 was 0.34 eV too low (36% of its size). On the same structures the error was 0.34 eV (37%) in HSE06-D3(BJ), 0.53 eV (56%) in rev-vdW-DF2, 0.40 eV (43%) in RPBE. RPBE has no dispersion term, so can put a state that dispersion binds, as it does a large adsorbed molecule, far too high. The methods' agreement is therefore also counted without it. A value “on a cluster” is a hybrid's on the slab, corrected to the named method on a cluster that is cut from it, and so isn't independent of that hybrid's."], "members": [{"member": "BH₂* → BH* + H*, at the two atoms of one dimer (C–BH₂ and bare C)", "note": "Its own record lists a doubt.", "r²SCAN+rVV10": 1.16, "CCSD(T) on a cluster": 1.08, "HSE06-D3(BJ)": 1.04, "rev-vdW-DF2": 1.13, "RPBE": 1.1, "ωB97M-V": 1.1}, {"member": "CH₃* → CH₂* + H*, at the two atoms of one dimer (C–CH₃ and bare C)", "r²SCAN+rVV10": 1.6, "CCSD(T) on a cluster": 1.69, "HSE06-D3(BJ)": 1.62, "rev-vdW-DF2": 1.46, "RPBE": 1.5, "ωB97M-V": 1.69}, {"member": "NH₂* → NH* + H*, at the two atoms of one dimer (C–NH₂ and bare C)", "r²SCAN+rVV10": 1.55, "CCSD(T) on a cluster": 1.65, "HSE06-D3(BJ)": 1.6, "rev-vdW-DF2": 1.39, "RPBE": 1.4, "ωB97M-V": 1.67}, {"member": "PH₂* → PH* + H*, at the two atoms of one dimer (C–PH₂ and bare C)", "r²SCAN+rVV10": 0.68, "CCSD(T) on a cluster": 0.78, "HSE06-D3(BJ)": 0.7, "rev-vdW-DF2": 0.56, "RPBE": 0.59, "ωB97M-V": 0.81}, {"member": "SiH₃* → SiH₂* + H*, at the two atoms of one dimer (C–SiH₃ and bare C)", "r²SCAN+rVV10": 0.95, "CCSD(T) on a cluster": 1.08, "HSE06-D3(BJ)": 0.97, "rev-vdW-DF2": 0.82, "RPBE": 0.86, "ωB97M-V": 1.08}], "agreement": {"margin": 0.03, "all methods but CCSD(T) on a cluster and RPBE": {"on_each_member's_sign": {"agree": 5, "disagree": 0}, "on_each_pair's_order": {"agree": 8, "disagree": 0, "too_close_to_tell": 2}}, "all methods": {"on_each_member's_sign": {"agree": 5, "disagree": 0}, "on_each_pair's_order": {"agree": 8, "disagree": 0, "too_close_to_tell": 2}}, "HSE06-D3(BJ) against r²SCAN+rVV10": {"on_each_member's_sign": {"agree": 5, "disagree": 0}, "on_each_pair's_order": {"agree": 9, "disagree": 0, "too_close_to_tell": 1}, "mean_difference": -0.002, "mean_absolute_difference_as_percent_of_the_mean_size": 3.9, "mean_absolute_difference_in_changes_between_members_as_percent_of_their_mean_size": 13.9}, "rev-vdW-DF2 against r²SCAN+rVV10": {"on_each_member's_sign": {"agree": 5, "disagree": 0}, "on_each_pair's_order": {"agree": 10, "disagree": 0}, "mean_difference": -0.116, "mean_absolute_difference_as_percent_of_the_mean_size": 9.8, "mean_absolute_difference_in_changes_between_members_as_percent_of_their_mean_size": 11.5}, "ωB97M-V against r²SCAN+rVV10": {"on_each_member's_sign": {"agree": 5, "disagree": 0}, "on_each_pair's_order": {"agree": 8, "disagree": 0, "too_close_to_tell": 2}, "mean_difference": 0.082, "mean_absolute_difference_as_percent_of_the_mean_size": 8.9, "mean_absolute_difference_in_changes_between_members_as_percent_of_their_mean_size": 17.2}, "CCSD(T) on a cluster against r²SCAN+rVV10": {"on_each_member's_sign": {"agree": 5, "disagree": 0}, "on_each_pair's_order": {"agree": 9, "disagree": 0, "too_close_to_tell": 1}, "mean_difference": 0.068, "mean_absolute_difference_as_percent_of_the_mean_size": 8.4, "mean_absolute_difference_in_changes_between_members_as_percent_of_their_mean_size": 17.6}, "RPBE against r²SCAN+rVV10": {"on_each_member's_sign": {"agree": 5, "disagree": 0}, "on_each_pair's_order": {"agree": 10, "disagree": 0}, "mean_difference": -0.098, "mean_absolute_difference_as_percent_of_the_mean_size": 8.2, "mean_absolute_difference_in_changes_between_members_as_percent_of_their_mean_size": 7.8}}}, {"quantity": "the largest rise on the whole way from the reactants to the products, any desorption included, in eV", "methods_and_checks": ["Plane-wave PAW DFT on slabs in the DFT code, with no zero-point terms. A learned potential proposed the structures, r²SCAN+rVV10 converged them, and any other method is a single point on those. This sort of step missed our check against measurements. Against a barrier that we estimated from the measured lifetime of SiH₃ on Si(001) and an assumed prefactor, with zero-point terms added and the lowest of our mechanisms, r²SCAN+rVV10 was 0.34 eV too low (36% of its size). On the same structures the error was 0.34 eV (37%) in HSE06-D3(BJ), 0.53 eV (56%) in rev-vdW-DF2, 0.40 eV (43%) in RPBE. RPBE has no dispersion term, so can put a state that dispersion binds, as it does a large adsorbed molecule, far too high. The methods' agreement is therefore also counted without it. A value “on a cluster” is a hybrid's on the slab, corrected to the named method on a cluster that is cut from it, and so isn't independent of that hybrid's."], "members": [{"member": "BH₂* → BH* + H*, at the two atoms of one dimer (C–BH₂ and bare C)", "note": "Its own record lists a doubt.", "r²SCAN+rVV10": 1.16, "CCSD(T) on a cluster": 1.08, "HSE06-D3(BJ)": 1.04, "rev-vdW-DF2": 1.13, "RPBE": 1.1, "ωB97M-V": 1.1}, {"member": "CH₃* → CH₂* + H*, at the two atoms of one dimer (C–CH₃ and bare C)", "r²SCAN+rVV10": 1.6, "CCSD(T) on a cluster": 1.69, "HSE06-D3(BJ)": 1.62, "rev-vdW-DF2": 1.46, "RPBE": 1.5, "ωB97M-V": 1.69}, {"member": "NH₂* → NH* + H*, at the two atoms of one dimer (C–NH₂ and bare C)", "r²SCAN+rVV10": 1.55, "CCSD(T) on a cluster": 1.65, "HSE06-D3(BJ)": 1.6, "rev-vdW-DF2": 1.39, "RPBE": 1.4, "ωB97M-V": 1.67}, {"member": "PH₂* → PH* + H*, at the two atoms of one dimer (C–PH₂ and bare C)", "r²SCAN+rVV10": 0.68, "CCSD(T) on a cluster": 0.78, "HSE06-D3(BJ)": 0.7, "rev-vdW-DF2": 0.56, "RPBE": 0.59, "ωB97M-V": 0.81}, {"member": "SiH₃* → SiH₂* + H*, at the two atoms of one dimer (C–SiH₃ and bare C)", "r²SCAN+rVV10": 0.95, "CCSD(T) on a cluster": 1.08, "HSE06-D3(BJ)": 0.97, "rev-vdW-DF2": 0.82, "RPBE": 0.86, "ωB97M-V": 1.08}], "agreement": {"margin": 0.03, "all methods but CCSD(T) on a cluster and RPBE": {"on_each_member's_sign": {"agree": 5, "disagree": 0}, "on_each_pair's_order": {"agree": 8, "disagree": 0, "too_close_to_tell": 2}}, "all methods": {"on_each_member's_sign": {"agree": 5, "disagree": 0}, "on_each_pair's_order": {"agree": 8, "disagree": 0, "too_close_to_tell": 2}}, "HSE06-D3(BJ) against r²SCAN+rVV10": {"on_each_member's_sign": {"agree": 5, "disagree": 0}, "on_each_pair's_order": {"agree": 9, "disagree": 0, "too_close_to_tell": 1}, "mean_difference": -0.002, "mean_absolute_difference_as_percent_of_the_mean_size": 3.9, "mean_absolute_difference_in_changes_between_members_as_percent_of_their_mean_size": 13.9}, "rev-vdW-DF2 against r²SCAN+rVV10": {"on_each_member's_sign": {"agree": 5, "disagree": 0}, "on_each_pair's_order": {"agree": 10, "disagree": 0}, "mean_difference": -0.116, "mean_absolute_difference_as_percent_of_the_mean_size": 9.8, "mean_absolute_difference_in_changes_between_members_as_percent_of_their_mean_size": 11.5}, "ωB97M-V against r²SCAN+rVV10": {"on_each_member's_sign": {"agree": 5, "disagree": 0}, "on_each_pair's_order": {"agree": 8, "disagree": 0, "too_close_to_tell": 2}, "mean_difference": 0.082, "mean_absolute_difference_as_percent_of_the_mean_size": 8.9, "mean_absolute_difference_in_changes_between_members_as_percent_of_their_mean_size": 17.2}, "CCSD(T) on a cluster against r²SCAN+rVV10": {"on_each_member's_sign": {"agree": 5, "disagree": 0}, "on_each_pair's_order": {"agree": 9, "disagree": 0, "too_close_to_tell": 1}, "mean_difference": 0.068, "mean_absolute_difference_as_percent_of_the_mean_size": 8.4, "mean_absolute_difference_in_changes_between_members_as_percent_of_their_mean_size": 17.6}, "RPBE against r²SCAN+rVV10": {"on_each_member's_sign": {"agree": 5, "disagree": 0}, "on_each_pair's_order": {"agree": 10, "disagree": 0}, "mean_difference": -0.098, "mean_absolute_difference_as_percent_of_the_mean_size": 8.2, "mean_absolute_difference_in_changes_between_members_as_percent_of_their_mean_size": 7.8}}}, {"quantity": "the reaction energy, in eV", "methods_and_checks": ["Plane-wave PAW DFT on slabs in the DFT code, with no zero-point terms. A learned potential proposed the structures, r²SCAN+rVV10 converged them, and any other method is a single point on those. This sort of step missed our check against measurements. Against a barrier that we estimated from the measured lifetime of SiH₃ on Si(001) and an assumed prefactor, with zero-point terms added and the lowest of our mechanisms, r²SCAN+rVV10 was 0.34 eV too low (36% of its size). On the same structures the error was 0.34 eV (37%) in HSE06-D3(BJ), 0.53 eV (56%) in rev-vdW-DF2, 0.40 eV (43%) in RPBE. RPBE has no dispersion term, so can put a state that dispersion binds, as it does a large adsorbed molecule, far too high. The methods' agreement is therefore also counted without it. A value “on a cluster” is a hybrid's on the slab, corrected to the named method on a cluster that is cut from it, and so isn't independent of that hybrid's."], "members": [{"member": "BH₂* → BH* + H*, at the two atoms of one dimer (C–BH₂ and bare C)", "note": "Its own record lists a doubt.", "r²SCAN+rVV10": -0.26, "HSE06-D3(BJ)": -0.35, "rev-vdW-DF2": -0.12, "RPBE": -0.02, "ωB97M-V": -0.37}, {"member": "CH₃* → CH₂* + H*, at the two atoms of one dimer (C–CH₃ and bare C)", "r²SCAN+rVV10": -0.27, "CCSD(T) on a cluster": -0.29, "HSE06-D3(BJ)": -0.25, "rev-vdW-DF2": -0.26, "RPBE": -0.21, "ωB97M-V": -0.28}, {"member": "NH₂* → NH* + H*, at the two atoms of one dimer (C–NH₂ and bare C)", "r²SCAN+rVV10": -0.31, "CCSD(T) on a cluster": -0.31, "HSE06-D3(BJ)": -0.28, "rev-vdW-DF2": -0.33, "RPBE": -0.31, "ωB97M-V": -0.31}, {"member": "PH₂* → PH* + H*, at the two atoms of one dimer (C–PH₂ and bare C)", "r²SCAN+rVV10": -1.01, "CCSD(T) on a cluster": -1.13, "HSE06-D3(BJ)": -1.08, "rev-vdW-DF2": -1.06, "RPBE": -1.0, "ωB97M-V": -1.09}, {"member": "SiH₃* → SiH₂* + H*, at the two atoms of one dimer (C–SiH₃ and bare C)", "r²SCAN+rVV10": -0.63, "HSE06-D3(BJ)": -0.72, "rev-vdW-DF2": -0.7, "RPBE": -0.64, "ωB97M-V": -0.65}], "agreement": {"margin": 0.03, "all methods but RPBE and CCSD(T) on a cluster": {"on_each_member's_sign": {"agree": 5, "disagree": 0}, "on_each_pair's_order": {"agree": 7, "disagree": 2, "too_close_to_tell": 1}}, "all methods": {"on_each_member's_sign": {"agree": 4, "disagree": 0, "too_close_to_tell": 1}, "on_each_pair's_order": {"agree": 7, "disagree": 2, "too_close_to_tell": 1}}, "HSE06-D3(BJ) against r²SCAN+rVV10": {"on_each_member's_sign": {"agree": 5, "disagree": 0}, "on_each_pair's_order": {"agree": 7, "disagree": 1, "too_close_to_tell": 2}, "mean_difference": -0.04, "mean_absolute_difference_as_percent_of_the_mean_size": 12.1, "mean_absolute_difference_in_changes_between_members_as_percent_of_their_mean_size": 18.8}, "rev-vdW-DF2 against r²SCAN+rVV10": {"on_each_member's_sign": {"agree": 5, "disagree": 0}, "on_each_pair's_order": {"agree": 9, "disagree": 0, "too_close_to_tell": 1}, "mean_difference": 0.002, "mean_absolute_difference_as_percent_of_the_mean_size": 11.7, "mean_absolute_difference_in_changes_between_members_as_percent_of_their_mean_size": 25.8}, "ωB97M-V against r²SCAN+rVV10": {"on_each_member's_sign": {"agree": 5, "disagree": 0}, "on_each_pair's_order": {"agree": 7, "disagree": 1, "too_close_to_tell": 2}, "mean_difference": -0.044, "mean_absolute_difference_as_percent_of_the_mean_size": 8.9, "mean_absolute_difference_in_changes_between_members_as_percent_of_their_mean_size": 15.6}, "RPBE against r²SCAN+rVV10": {"on_each_member's_sign": {"agree": 4, "disagree": 0, "too_close_to_tell": 1}, "on_each_pair's_order": {"agree": 9, "disagree": 0, "too_close_to_tell": 1}, "mean_difference": 0.06, "mean_absolute_difference_as_percent_of_the_mean_size": 12.9, "mean_absolute_difference_in_changes_between_members_as_percent_of_their_mean_size": 30.1}, "CCSD(T) on a cluster against r²SCAN+rVV10": {"on_each_member's_sign": {"agree": 3, "disagree": 0}, "on_each_pair's_order": {"agree": 2, "disagree": 0, "too_close_to_tell": 1}, "mean_difference": -0.0467, "mean_absolute_difference_as_percent_of_the_mean_size": 8.8, "mean_absolute_difference_in_changes_between_members_as_percent_of_their_mean_size": 16.2}}}]}